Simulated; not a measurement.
{"material": "amorphous SiO₂/largely crystalline HfO₂ with an oxide layer of 50% Gd and 50% Zr", "family": "dipole layers between amorphous silica and largely crystalline hafnia", "design": {"dopant": "Gd", "codopant": "Zr", "share": 50}, "added_cations_1e14_per_cm2": {"Gd": 3.63, "Zr": 3.63}, "method": "Learned potentials made this structure. NEP89 quenched the two films, and PET-MAD relaxed them, and then, with every mass set to 25 u, melted the middle of the stack at 5000 K, held it at 3200 K for 4.5 ps, cooled it to 1400 K in 9 ps and then to 100 K, and relaxed it. r²SCAN in VASP at 420 eV (PAW, Γ point, dipole correction) then relaxed it for up to 12 steps, towards 0.12 eV/Å. Atoms tagged 0 stayed where the potentials put them, and those tagged 2 moved as one body. A threshold shift is the vacuum step of a blank, which is the same stack with a layer of HfO₂, less this stack's. The learned potential is poor for open 4f shells, so it melted Y in place of Gd, and only the DFT relaxation tells the two apart. There Gd is trivalent, with its 4f electrons held in the core, so their levels are left out of the gap. Our DFT code has no PAW file of Eu, Gd or Yb with 4f in the core, so VASP calculated these cells. The undoped ones are our DFT code's.", "check_against_measurements": "This method missed its check: for six elements, differences between mean shifts were 0.32 V off, where 0.25 was allowed and predicting no change gives 0.44. That supports a large change's direction, and not its size. The other quantities are unchecked. Measured with Gd alone, in other stacks: about −0.35 V from a cap of unknown dose, though +0.11 V without the gate's silicon overlayer (Caraveo-Frescas et al., Applied Physics Letters, 2012). No measured shift was compared for Zr.", "limits": "There is no silicon channel, gate metal or fixed charge, and the layer was put at the interface by hand. The potentials have no explicit long-range electrostatics. PET-MAD's energies favour large dipoles more than r²SCAN's do, so it probably exaggerates differences between layers. The slab's free faces can set its gap. The melt's height is fixed by an assumed volume for each oxide, which the added thickness mostly repeats.", "note": "This is one small glass. Its step scatters from glass to glass by 0.6 to 1.2 V, depending on the layer, so only the mean of many is a prediction. A state's shares are of its weight inside VASP's PAW spheres, and another division would give other shares.", "zero_of_the_shifts": "The blank only adds HfO₂ to HfO₂, which should shift nothing, yet its vacuum step lies 0.26 ± 0.05 V from that of the stack with no layer, for an unknown cause. So the zero of these shifts is unsure by about that much, and those from the blank were mostly more negative than the measured ones. This layer's mean shift is negative from the blank and positive from the stack with no layer, so the calculation doesn't show which way it moves a threshold.", "threshold_shift_of_all_cells_V": {"mean": -0.202, "standard_error": 0.063, "cells": 128, "mean_from_the_stack_with_no_layer": 0.063}, "r2SCAN": {"vacuum_step_hafnia_less_silica_eV": -1.387, "slab_gap_eV": 4.477, "highest_filled_state_shares": {"O": 0.91, "Si": 0.0, "Hf": 0.07, "Gd": 0.01, "Zr": 0.01}, "lowest_empty_state_shares": {"O": 0.15, "Si": 0.0, "Hf": 0.46, "Gd": 0.05, "Zr": 0.33}, "threshold_shift_V": -0.616, "largest_force_left_eV_per_angstrom": 0.347, "dopants": {"Gd": {"effective_coordination_number": 5.51, "oxygen_bond_angstrom": 2.293, "share_of_its_oxygens_on_Si": 0.45, "share_of_its_oxygens_on_Hf": 0.55}, "Zr": {"effective_coordination_number": 5.62, "oxygen_bond_angstrom": 2.1, "share_of_its_oxygens_on_Si": 0.33, "share_of_its_oxygens_on_Hf": 0.56}}, "Si_O_Si_bridges": 42, "oxygens_on_one_Si": 12, "O_O_bonds": 0}, "structure_from_the_learned_potentials": {"cell_angstrom": [10.5, 10.5, 30.0], "elements": "O O Si O Si Si Si O O O O Si O O O O O O O Si O Si O Si O Si Si O O Si O Si O O O O O Si O O Si O Si Si O O Si O O O O Si Si O O O Si O Si O O O O O O O O Si O Si Si O Hf O O Hf O Hf O O Hf O Hf O O O O O Hf Hf O O Hf O O O O Hf O O Hf O O O O O O O Hf Hf O O O O Hf O Hf O Hf Hf O O Hf Hf Hf O O Hf O O Hf O Hf O O O O Hf O Hf O O O O O Gd O Zr O O Gd O Zr O O O Gd O O Zr O O O Gd Zr O", "tags": "0111000110110110100101010110110110111100010001011111101100011000100111012211111112222121122112112121121111221221212222211222112122222111221121211111111111111111111111", "positions_angstrom": [[1.367, 3.552, 9.317], [1.397, 4.795, 11.588], [6.887, 4.844, 9.889], [4.783, 4.1, 12.899], [2.68, 0.043, 7.522], [1.785, 3.06, 7.821], [7.221, 2.867, 6.206], [4.515, 9.405, 13.256], [8.941, 8.55, 10.96], [1.906, 1.447, 7.754], [6.509, 9.174, 11.661], [3.752, 8.097, 12.62], [5.672, 4.278, 8.909], [6.7, 9.829, 16.017], [4.464, 6.699, 12.813], [3.459, 10.0, 8.868], [3.172, 4.635, 14.915], [0.466, 3.497, 6.896], [2.461, 7.602, 8.848], [1.661, 5.2, 15.26], [6.526, 1.433, 5.805], [1.164, 9.186, 13.854], [8.234, 2.994, 7.558], [7.794, 9.659, 10.811], [9.153, 5.465, 6.828], [5.57, 5.523, 12.643], [8.034, 1.07, 13.117], [6.089, 9.77, 7.039], [8.357, 0.474, 11.615], [5.598, 10.299, 12.399], [8.081, 5.749, 9.147], [0.044, 8.649, 11.108], [10.133, 2.864, 11.127], [5.876, 3.805, 6.419], [0.802, 4.037, 15.967], [2.362, 8.13, 13.436], [6.161, 5.649, 11.127], [1.153, 3.367, 10.874], [10.291, 7.312, 8.141], [7.688, 7.738, 7.616], [4.943, 3.433, 7.73], [8.752, 0.371, 14.418], [8.811, 6.591, 7.949], [9.366, 3.856, 6.676], [3.839, 0.305, 6.374], [3.606, 8.418, 11.021], [5.399, 0.698, 6.771], [2.172, 2.316, 11.417], [9.372, 5.052, 12.333], [3.627, 2.07, 14.374], [1.832, 0.099, 14.345], [0.37, 5.727, 12.4], [8.863, 3.588, 11.793], [5.242, 8.067, 8.829], [7.685, 3.674, 10.687], [0.185, 8.567, 14.921], [3.756, 8.474, 9.4], [8.5, 3.417, 5.286], [6.584, 8.789, 8.206], [4.74, 0.732, 11.461], [0.432, 7.151, 11.604], [1.533, 9.385, 7.226], [3.312, 3.668, 7.519], [7.314, 9.8, 9.255], [6.475, 0.729, 13.404], [0.505, 9.265, 9.618], [5.182, 1.82, 7.961], [8.066, 0.196, 15.917], [8.375, 2.651, 13.048], [4.295, 3.57, 14.365], [1.046, 8.33, 8.404], [0.62, 9.627, 12.308], [8.429, 9.608, 23.179], [4.931, 0.543, 24.706], [3.105, 3.915, 19.184], [1.215, 0.114, 19.058], [1.545, 9.31, 20.852], [4.878, 5.219, 19.325], [9.979, 1.359, 18.905], [4.932, 9.374, 20.987], [10.117, 2.742, 20.585], [10.176, 5.476, 22.898], [1.424, 4.356, 23.183], [3.179, 0.22, 22.895], [3.177, 5.467, 22.888], [1.806, 6.489, 16.291], [10.179, 0.225, 22.887], [10.33, 3.938, 18.867], [1.47, 5.282, 19.393], [6.678, 6.943, 24.28], [1.426, 0.542, 24.708], [6.463, 6.629, 18.902], [5.023, 0.159, 19.196], [1.424, 2.984, 24.657], [4.955, 4.062, 21.053], [9.017, 9.99, 17.034], [4.923, 2.985, 24.661], [6.498, 8.264, 17.237], [3.176, 2.941, 22.701], [4.982, 1.552, 20.727], [6.725, 2.655, 20.683], [8.425, 5.795, 24.714], [1.68, 8.886, 17.905], [1.316, 4.102, 21.051], [1.522, 6.759, 20.79], [1.291, 1.568, 20.677], [10.177, 8.198, 22.7], [6.677, 8.196, 22.697], [6.665, 7.879, 20.61], [10.178, 6.946, 24.285], [4.928, 5.794, 24.702], [4.877, 6.77, 20.841], [10.179, 2.949, 22.7], [10.382, 6.573, 18.805], [3.178, 6.94, 24.276], [3.178, 8.193, 22.692], [10.179, 1.692, 24.281], [6.679, 0.224, 22.889], [6.678, 1.69, 24.285], [3.128, 2.499, 20.617], [8.346, 9.361, 21.083], [8.429, 0.542, 24.707], [1.428, 9.607, 23.179], [3.178, 1.69, 24.285], [10.253, 7.851, 20.591], [8.438, 1.507, 20.889], [8.427, 8.237, 24.653], [3.287, 7.988, 20.488], [4.927, 8.235, 24.65], [8.43, 2.984, 24.655], [4.927, 4.352, 23.182], [6.678, 5.471, 22.891], [8.428, 4.359, 23.185], [3.126, 0.741, 19.313], [7.89, 4.32, 16.868], [8.45, 6.87, 20.629], [1.43, 8.236, 24.651], [4.929, 9.606, 23.179], [6.598, 3.852, 19.105], [8.45, 0.062, 19.43], [1.43, 5.794, 24.709], [5.172, 7.121, 16.331], [6.673, 2.945, 22.704], [10.027, 9.248, 19.172], [4.344, 8.756, 18.594], [10.239, 8.086, 16.958], [6.834, 9.276, 19.017], [3.044, 0.819, 16.02], [5.209, 4.683, 17.348], [1.436, 1.182, 17.165], [8.399, 5.359, 18.949], [7.976, 7.076, 16.703], [3.213, 7.833, 17.042], [4.713, 1.387, 17.276], [5.653, 3.498, 15.286], [6.79, 1.318, 18.918], [10.099, 2.653, 16.986], [7.934, 1.754, 16.436], [3.167, 6.484, 18.859], [6.255, 2.788, 17.256], [0.87, 5.754, 13.937], [3.606, 9.486, 16.047], [6.6, 5.706, 13.888], [2.91, 0.849, 12.51], [6.523, 5.483, 15.882], [8.455, 4.071, 20.982]]}, "structure_after_r2SCAN": {"cell_angstrom": [10.5, 10.5, 30.0], "elements": "O O Si O Si Si Si O O O O Si O O O O O O O Si O Si O Si O Si Si O O Si O Si O O O O O Si O O Si O Si Si O O Si O O O O Si Si O O O Si O Si O O O O O O O O Si O Si Si O Hf O O Hf O Hf O O Hf O Hf O O O O O Hf Hf O O Hf O O O O Hf O O Hf O O O O O O O Hf Hf O O O O Hf O Hf O Hf Hf O O Hf Hf Hf O O Hf O O Hf O Hf O O O O Hf O Hf O O O O O Gd O Zr O O Gd O Zr O O O Gd O O Zr O O O Gd Zr O", "tags": "0111000110110110100101010110110110111100010001011111101100011000100111012211111112222121122112112121121111221221212222211222112122222111221121211111111111111111111111", "positions_angstrom": [[1.367, 3.552, 9.317], [1.296, 5.045, 11.394], [6.848, 4.903, 9.876], [4.729, 4.177, 12.691], [2.68, 0.043, 7.522], [1.785, 3.06, 7.821], [7.221, 2.867, 6.206], [4.472, 9.531, 13.221], [8.894, 8.687, 11.008], [1.906, 1.447, 7.754], [6.467, 9.33, 11.683], [3.733, 8.198, 12.614], [5.672, 4.278, 8.909], [6.612, 9.815, 15.778], [4.425, 6.792, 12.802], [3.459, 10.0, 8.868], [3.137, 4.635, 14.716], [0.466, 3.497, 6.896], [2.461, 7.602, 8.848], [1.651, 5.192, 15.123], [6.526, 1.433, 5.805], [1.094, 9.275, 13.774], [8.234, 2.994, 7.558], [7.743, 9.776, 10.81], [9.153, 5.465, 6.828], [5.505, 5.611, 12.51], [7.978, 1.204, 13.015], [6.089, 9.77, 7.039], [8.287, 0.656, 11.496], [5.514, 10.464, 12.358], [8.081, 5.749, 9.147], [-0.012, 8.763, 11.096], [10.101, 3.018, 11.088], [5.876, 3.805, 6.419], [0.803, 3.999, 15.774], [2.323, 8.246, 13.391], [6.071, 5.807, 10.997], [1.124, 3.54, 10.876], [10.291, 7.312, 8.141], [7.688, 7.738, 7.616], [4.943, 3.433, 7.73], [8.684, 0.363, 14.231], [8.811, 6.591, 7.949], [9.366, 3.856, 6.676], [3.839, 0.305, 6.374], [3.582, 8.493, 11.01], [5.399, 0.698, 6.771], [2.153, 2.641, 11.638], [9.312, 5.191, 12.289], [3.593, 2.067, 14.136], [1.717, 0.196, 14.258], [0.305, 5.865, 12.345], [8.831, 3.713, 11.793], [5.242, 8.067, 8.829], [7.593, 3.762, 10.757], [0.051, 8.591, 14.722], [3.756, 8.474, 9.4], [8.5, 3.417, 5.286], [6.584, 8.789, 8.206], [4.635, 0.813, 11.362], [0.366, 7.313, 11.646], [1.533, 9.385, 7.226], [3.312, 3.668, 7.519], [7.314, 9.8, 9.255], [6.397, 0.961, 13.292], [0.505, 9.265, 9.618], [5.182, 1.82, 7.961], [7.962, 0.199, 15.712], [8.412, 2.762, 13.058], [4.241, 3.572, 14.13], [1.046, 8.33, 8.404], [0.614, 9.783, 12.221], [8.378, 9.645, 22.884], [4.88, 0.58, 24.412], [3.059, 3.935, 18.908], [1.17, 0.146, 18.834], [1.495, 9.333, 20.608], [4.82, 5.256, 19.075], [9.932, 1.376, 18.674], [4.883, 9.414, 20.722], [10.073, 2.773, 20.311], [10.125, 5.513, 22.603], [1.373, 4.394, 22.888], [3.128, 0.257, 22.6], [3.126, 5.504, 22.594], [1.772, 6.45, 16.18], [10.128, 0.262, 22.592], [10.306, 3.954, 18.598], [1.435, 5.305, 19.117], [6.627, 6.98, 23.985], [1.375, 0.579, 24.413], [6.381, 6.669, 18.655], [4.975, 0.196, 18.955], [1.373, 3.021, 24.362], [4.89, 4.097, 20.783], [8.916, 10.039, 16.852], [4.872, 3.022, 24.366], [6.423, 8.274, 17.025], [3.125, 2.978, 22.406], [4.934, 1.599, 20.454], [6.684, 2.677, 20.409], [8.374, 5.833, 24.419], [1.646, 8.896, 17.728], [1.27, 4.139, 20.769], [1.495, 6.782, 20.522], [1.246, 1.612, 20.411], [10.126, 8.236, 22.406], [6.626, 8.234, 22.402], [6.611, 7.922, 20.344], [10.127, 6.983, 23.991], [4.877, 5.831, 24.408], [4.822, 6.812, 20.584], [10.128, 2.986, 22.405], [10.35, 6.592, 18.587], [3.128, 6.978, 23.981], [3.127, 8.23, 22.397], [10.128, 1.729, 23.986], [6.628, 0.261, 22.595], [6.628, 1.727, 23.99], [3.084, 2.529, 20.345], [8.262, 9.415, 20.816], [8.378, 0.579, 24.412], [1.377, 9.644, 22.884], [3.127, 1.727, 23.99], [10.232, 7.864, 20.332], [8.394, 1.552, 20.621], [8.376, 8.274, 24.358], [3.245, 8.01, 20.228], [4.876, 8.272, 24.356], [8.379, 3.021, 24.36], [4.876, 4.39, 22.887], [6.628, 5.509, 22.596], [8.377, 4.396, 22.89], [3.08, 0.747, 19.086], [7.826, 4.325, 16.627], [8.399, 6.943, 20.355], [1.379, 8.273, 24.357], [4.878, 9.644, 22.884], [6.516, 3.886, 18.856], [8.395, 0.095, 19.177], [1.379, 5.832, 24.414], [5.11, 7.16, 16.093], [6.622, 2.982, 22.409], [9.981, 9.281, 18.946], [4.327, 8.774, 18.35], [10.154, 8.105, 16.782], [6.783, 9.312, 18.765], [3.01, 0.892, 15.825], [5.139, 4.72, 17.106], [1.392, 1.201, 16.982], [8.35, 5.39, 18.694], [7.915, 7.099, 16.522], [3.17, 7.862, 16.828], [4.662, 1.417, 17.077], [5.595, 3.523, 15.061], [6.746, 1.344, 18.679], [10.012, 2.628, 16.722], [7.808, 1.76, 16.185], [3.134, 6.508, 18.624], [6.188, 2.82, 17.013], [0.848, 5.807, 13.849], [3.519, 9.54, 15.863], [6.592, 5.74, 13.7], [2.692, 0.799, 12.254], [6.463, 5.511, 15.679], [8.406, 4.103, 20.701]]}, "run_times": ["melt and quench of 2 cells with the learned potential PET-MAD, 64 runs (166 atoms): 2,068 to 4,930 s each on 4 vCPUs (AMD EPYC, Intel Xeon).", "r²SCAN relaxation in VASP, 128 runs (166 atoms): 1,004 to 11,550 s each on 16 vCPUs (AMD EPYC, Intel Xeon).", "HSE06 single point in VASP, 4 runs (166 atoms): 1,607 to 2,056 s each on 16 vCPUs (AMD EPYC, Intel Xeon)."]}